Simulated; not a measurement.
{"formula": "AgAu4Zn4", "space_group": "I4/m", "property": "orbital make-up of the electronic states", "method": {"name": "r²SCAN, with Löwdin's projections of the states", "program": "our DFT code", "known_error": "In our tests on 61 crystals, our DFT code and VASP agreed within 0.05 eV on a centre and 1 point on a share nine times in ten, but another choice of orbitals often changes a share by 10 to 60% of itself, and typically moves a centre by 0.1 eV, or by 0.3 for an early metal's d and 0.7 for a metal's p."}, "notes": ["Our DFT code projects the states on free atoms' orbitals, made orthogonal by Löwdin's method, and our own script averages over energy, so counts and shares are approximate.", "A shell's centre is the mean energy of the middle 80% of its filled states, over all its element's atoms, and its marks are the means around their 10% and 90% points. Its count includes its share of the bonds, so a formally empty shell has one too.", "In our tests against measurement (in arXiv:1505.05245 and arXiv:2007.11150), r²SCAN put the d states of Zn and Cd 1.6 to 3.2 eV too high.", "Energies are from the Fermi level, and states are counted down to −12 eV, or −17 for Zn 3d. A shell may have gaps between its marks, so its centre is a mean and needn't be a level. Weight in a distant band can pull a mark far out, and the centre too.", "Densities of states are of both spins, and are converged to about 5%, except beside narrow peaks and in dips. Those at the Fermi level are averaged over about 0.1 eV, so beside a steep edge they take in its tail.", "These states are calculated without spin–orbit coupling, which would split Au 5d."], "caution": "Some of these results are doubtful; see the notes after them.", "values": {"filled_shells": {"Ag 4d": {"electrons_per_atom": 9.9, "centre_eV": -4.94, "lower_mark_eV": -6.5, "upper_mark_eV": -3.6}, "Au 5d": {"electrons_per_atom": 9.8, "centre_eV": -4.9, "lower_mark_eV": -6.8, "upper_mark_eV": -3.3}, "Zn 3d": {"electrons_per_atom": 10.0, "centre_eV": -7.84, "lower_mark_eV": -8.3, "upper_mark_eV": -7.0}}, "states_at_the_fermi_level_per_eV_per_atom": 0.26, "mean_states_per_eV_per_atom_in_ranges_from_the_fermi_level": {"−1.5 to 0 eV": 0.27, "−0.3 to 0 eV": 0.25, "0 to 0.3 eV": 0.26, "0 to 1.5 eV": 0.24}, "shares_at_the_fermi_level_percent": {"Au 5d": 11, "Ag 4d": 2, "Zn 3d": 1, "the rest": 86}, "states_at_the_fermi_level_per_eV_per_atom_of_its_element": {"Ag 4d": 0.041, "Au 5d": 0.066, "Zn 3d": 0.006}}, "structure": {"cell": {"a": 8.261, "c": 4.261}, "sites": [["Ag", "2a", 0, 0, 0], ["Au", "8h", 0.3016, 0.3551, 0], ["Zn", "8h", 0.0171, 0.6596, 0]], "relaxed_in": "r²SCAN", "starting_structure": "a calculated one from the Alexandria database"}, "ground_state": {"method": "r²SCAN", "program": "our DFT code", "energy_above_hull_meV_per_atom": 75, "magnetic_order": "none"}, "notes_on_the_results": {"notes": ["Within 1.5 eV of the Fermi level the density of states, per eV and atom and averaged over about 0.1 eV, is highest (0.31) at −1.10 eV. Within 1.5 eV of the Fermi level it is lowest (0.22) at +0.80 eV.", "The rest of the states lies in shells that aren't named, such as most elements' outer s, or in no orbital, as between the atoms. At the Fermi level it is so large that the named shells are a poor description. Most metals' empty p shells aren't projected on, so their neighbours' counts and shares take in part of that weight."]}, "run_times": {"this_property": ["Our DFT code, r²SCAN single point with density of states (9 atoms, 9×9×9 k-mesh, 17×17×17 k-mesh for the density of states): 71 s on 16 vCPUs (Intel Xeon)."]}}